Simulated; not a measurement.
{"material": "amorphous SiO₂/largely crystalline HfO₂ with an oxide layer of 75% Rb and 25% Ge", "family": "dipole layers between amorphous silica and largely crystalline hafnia", "design": {"dopant": "Rb", "codopant": "Ge", "share": 25}, "added_cations_1e14_per_cm2": {"Ge": 1.81, "Rb": 5.44}, "method": "Learned potentials made this structure. NEP89 quenched the two films, and PET-MAD relaxed them, and then, with every mass set to 25 u, melted the middle of the stack at 5000 K, held it at 3200 K for 4.5 ps, cooled it to 1400 K in 9 ps and then to 100 K, and relaxed it. r²SCAN at 500 eV (PAW, Γ point, dipole correction) then relaxed it for up to 12 steps, towards 0.12 eV/Å. Atoms tagged 0 stayed where the potentials put them, and those tagged 2 moved as one body. The undoped stacks' and crystalline oxides' values were calculated beforehand in the DFT code, with the same PAW files. A threshold shift is the vacuum step of a blank, which is the same stack with a layer of HfO₂, less this stack's.", "check_against_measurements": "This method missed its check: for six elements, differences between mean shifts were 0.32 V off, where 0.25 was allowed and predicting no change gives 0.44. That supports a large change's direction, and not its size. The other quantities are unchecked. No measured shift was compared for Ge. No measured shift was compared for Rb.", "limits": "There is no silicon channel, gate metal or fixed charge, and the layer was put at the interface by hand. The potentials have no explicit long-range electrostatics. PET-MAD's energies favour large dipoles more than r²SCAN's do, so it probably exaggerates differences between layers. The slab's free faces can set its gap. The melt's height is fixed by an assumed volume for each oxide, which the added thickness mostly repeats.", "note": "This is one small glass. Its step scatters from glass to glass by 0.6 to 1.2 V, depending on the layer, so only the mean of many is a prediction. A state's shares are as the DFT code divides it among the atoms, and another division would give other shares.", "zero_of_the_shifts": "The blank only adds HfO₂ to HfO₂, which should shift nothing, yet its vacuum step lies 0.26 ± 0.05 V from that of the stack with no layer, for an unknown cause. So the zero of these shifts is unsure by about that much, and those from the blank were mostly more negative than the measured ones.", "threshold_shift_of_all_cells_V": {"mean": -1.638, "standard_error": 0.102, "cells": 123, "mean_from_the_stack_with_no_layer": -1.373}, "r2SCAN": {"vacuum_step_hafnia_less_silica_eV": -0.9, "slab_gap_eV": 4.062, "highest_filled_state_shares": {"O": 0.93, "Si": 0.05, "Hf": 0.0, "Rb": 0.01, "Ge": 0.0}, "lowest_empty_state_shares": {"O": 0.54, "Si": 0.03, "Hf": 0.27, "Rb": 0.09, "Ge": 0.08}, "threshold_shift_V": -0.245, "largest_force_left_eV_per_angstrom": 0.061, "dopants": {"Ge": {"effective_coordination_number": 3.99, "oxygen_bond_angstrom": 1.758, "share_of_its_oxygens_on_Si": 0.14, "share_of_its_oxygens_on_Hf": 0.71}, "Rb": {"effective_coordination_number": 6.12, "oxygen_bond_angstrom": 2.976, "share_of_its_oxygens_on_Si": 0.64, "share_of_its_oxygens_on_Hf": 0.43}}, "Si_O_Si_bridges": 44, "oxygens_on_one_Si": 8, "O_O_bonds": 0}, "structure_from_the_learned_potentials": {"cell_angstrom": [10.5, 10.5, 29.0], "elements": "O O O O O O O O O Si O O Si Si O Si Si Si O O O O O O O Si O O O O O Si O O O O O O O O O O Si Si Si O Si O O O Si O O O Si Si O O Si Si Si O Si O Si Si O O Si O Si Si O Hf O O Hf Hf Hf O O Hf Hf O O O O Hf O O O O Hf Hf Hf Hf Hf O O O O Hf Hf O O O Hf O Hf O O O Hf Hf O O Hf O O Hf O Hf O O O Hf Hf O O O O O O Hf O O O O O O O O O O O Rb O Rb O O Rb O O Rb Rb O Rb Ge Ge", "tags": "011011101101010001010010001001110010000111001101111111010001000001001111211122121221111211221111112221122222122211212222221212211111221222121111111111111111111", "positions_angstrom": [[2.528, 2.356, 7.625], [2.873, 7.619, 10.865], [9.769, 0.466, 10.27], [9.384, 2.866, 5.352], [2.732, 2.846, 12.177], [9.392, 4.231, 11.585], [9.582, 9.628, 12.553], [5.701, 1.542, 8.01], [2.861, 0.403, 10.985], [1.673, 7.463, 9.881], [9.777, 0.232, 5.622], [0.775, 6.109, 10.457], [1.121, 2.605, 8.399], [9.805, 0.633, 11.868], [4.651, 5.591, 5.082], [5.046, 5.304, 8.237], [5.757, 1.38, 6.397], [9.754, 9.495, 9.605], [10.267, 6.33, 7.438], [8.741, 1.78, 12.272], [6.161, 8.542, 7.74], [0.676, 4.146, 8.242], [5.043, 9.886, 11.981], [8.3, 8.687, 6.07], [2.06, 7.514, 8.223], [2.782, 2.344, 6.006], [3.196, 2.439, 15.826], [6.246, 7.569, 5.297], [6.214, 5.723, 7.205], [8.512, 8.729, 10.331], [0.591, 8.704, 9.985], [9.756, 5.705, 10.922], [2.756, 3.814, 5.318], [6.211, 10.37, 5.923], [7.438, 2.705, 10.099], [10.495, 1.789, 7.558], [9.468, 9.701, 8.076], [2.093, 6.323, 5.913], [4.251, 1.66, 5.784], [4.523, 9.558, 9.376], [1.304, 2.255, 9.949], [6.012, 7.888, 10.626], [6.706, 8.83, 6.243], [8.045, 3.649, 5.939], [4.39, 0.081, 10.62], [5.135, 1.529, 10.442], [3.29, 5.213, 5.901], [7.284, 8.54, 12.733], [0.789, 1.093, 12.31], [4.713, 6.686, 8.987], [3.088, 1.156, 16.869], [5.399, 3.998, 9.168], [1.799, 9.334, 18.748], [9.263, 6.878, 11.979], [1.117, 7.121, 6.952], [8.039, 3.165, 11.607], [1.428, 1.684, 5.358], [7.371, 4.934, 5.11], [9.78, 4.975, 8.204], [1.993, 1.754, 11.345], [6.162, 5.963, 5.599], [6.855, 2.518, 5.962], [9.676, 9.382, 6.506], [8.59, 4.231, 7.379], [10.389, 1.69, 5.926], [5.362, 8.174, 9.134], [3.717, 4.89, 7.431], [0.492, 8.458, 6.26], [5.779, 8.427, 12.137], [8.982, 5.52, 9.509], [5.976, 2.456, 9.376], [8.665, 8.398, 11.91], [3.546, 9.08, 23.918], [1.963, 3.986, 19.779], [3.187, 2.384, 19.892], [4.414, 1.185, 17.8], [1.798, 2.68, 23.487], [1.798, 7.929, 23.485], [0.256, 5.399, 16.968], [7.049, 6.639, 23.854], [5.985, 3.173, 19.147], [3.547, 5.265, 22.387], [5.298, 7.928, 23.486], [2.979, 10.142, 16.24], [7.062, 6.294, 18.137], [1.706, 1.311, 17.735], [1.485, 6.917, 17.859], [0.051, 0.015, 22.387], [10.446, 10.454, 20.276], [0.5, 2.566, 19.701], [0.045, 3.83, 23.911], [5.296, 9.395, 22.098], [1.746, 0.707, 19.662], [5.06, 1.515, 19.642], [5.421, 5.013, 19.173], [5.319, 8.689, 19.955], [3.305, 8.496, 17.499], [7.046, 5.31, 20.383], [0.048, 6.641, 23.854], [3.549, 1.39, 23.86], [1.798, 4.144, 22.096], [1.408, 7.504, 19.747], [3.206, 4.438, 16.163], [8.8, 9.399, 22.094], [1.8, 1.417, 21.906], [8.801, 6.67, 21.9], [8.798, 2.678, 23.48], [0.048, 9.082, 23.911], [9.59, 2.762, 18.334], [7.045, 3.828, 23.907], [5.294, 1.416, 21.9], [7.049, 1.389, 23.851], [8.609, 6.356, 19.729], [8.572, 9.714, 19.358], [5.298, 6.667, 21.902], [3.747, 10.384, 20.289], [5.296, 2.678, 23.481], [8.797, 4.147, 22.092], [8.803, 1.419, 21.898], [0.047, 5.264, 22.385], [1.8, 6.666, 21.902], [7.048, 0.012, 22.385], [8.763, 0.975, 18.303], [3.548, 3.831, 23.913], [7.266, 8.094, 20.004], [7.047, 5.264, 22.385], [3.548, 0.013, 22.391], [0.433, 5.565, 20.231], [1.526, 5.277, 15.453], [9.217, 4.747, 18.566], [4.608, 5.046, 17.396], [1.906, 4.297, 17.849], [1.8, 9.393, 22.094], [8.799, 7.931, 23.482], [6.645, 0.04, 20.096], [3.547, 6.639, 23.857], [0.048, 1.389, 23.857], [5.295, 4.145, 22.091], [9.885, 7.985, 19.532], [7.048, 9.08, 23.911], [3.646, 5.06, 20.239], [9.211, 6.558, 16.33], [6.615, 7.123, 15.448], [4.539, 5.118, 14.663], [3.568, 7.651, 19.558], [10.493, 9.905, 16.309], [8.18, 8.889, 17.476], [0.465, 3.404, 13.827], [10.07, 3.417, 16.552], [4.936, 7.533, 13.212], [4.981, 1.984, 13.517], [6.937, 3.694, 12.586], [5.139, 8.939, 18.023], [7.326, 4.236, 15.38], [4.09, 5.174, 11.646], [3.677, 7.463, 15.8], [2.259, 8.798, 13.194], [7.688, 7.324, 16.857], [4.98, 6.805, 14.868]]}, "structure_after_r2SCAN": {"cell_angstrom": [10.5, 10.5, 29.0], "elements": "O O O O O O O O O Si O O Si Si O Si Si Si O O O O O O O Si O O O O O Si O O O O O O O O O O Si Si Si O Si O O O Si O O O Si Si O O Si Si Si O Si O Si Si O O Si O Si Si O Hf O O Hf Hf Hf O O Hf Hf O O O O Hf O O O O Hf Hf Hf Hf Hf O O O O Hf Hf O O O Hf O Hf O O O Hf Hf O O Hf O O Hf O Hf O O O Hf Hf O O O O O O Hf O O O O O O O O O O O Rb O Rb O O Rb O O Rb Rb O Rb Ge Ge", "tags": "011011101101010001010010001001110010000111001101111111010001000001001111211122121221111211221111112221122222122211212222221212211111221222121111111111111111111", "positions_angstrom": [[2.528, 2.356, 7.625], [2.906, 7.645, 10.834], [9.78, 0.484, 10.258], [9.384, 2.866, 5.352], [2.767, 2.9, 12.136], [9.421, 4.236, 11.56], [9.621, 9.665, 12.534], [5.701, 1.542, 8.01], [2.874, 0.436, 10.982], [1.693, 7.484, 9.874], [9.777, 0.232, 5.622], [0.779, 6.147, 10.447], [1.121, 2.605, 8.399], [9.82, 0.674, 11.851], [4.651, 5.591, 5.082], [5.046, 5.304, 8.237], [5.757, 1.38, 6.397], [9.785, 9.511, 9.6], [10.267, 6.33, 7.438], [8.735, 1.805, 12.249], [6.161, 8.542, 7.74], [0.676, 4.146, 8.242], [5.184, 10.06, 11.88], [8.3, 8.687, 6.07], [2.06, 7.514, 8.223], [2.782, 2.344, 6.006], [3.105, 3.074, 15.604], [6.246, 7.569, 5.297], [6.214, 5.723, 7.205], [8.564, 8.719, 10.32], [0.635, 8.745, 9.981], [9.771, 5.721, 10.914], [2.756, 3.814, 5.318], [6.211, 10.37, 5.923], [7.485, 2.684, 10.039], [10.495, 1.789, 7.558], [9.468, 9.701, 8.076], [2.093, 6.323, 5.913], [4.251, 1.66, 5.784], [4.505, 9.605, 9.344], [1.3, 2.26, 9.944], [6.038, 7.963, 10.573], [6.706, 8.83, 6.243], [8.045, 3.649, 5.939], [4.402, 0.166, 10.567], [5.09, 1.632, 10.396], [3.29, 5.213, 5.901], [7.317, 8.583, 12.682], [0.796, 1.156, 12.304], [4.711, 6.697, 8.977], [3.034, 1.802, 16.651], [5.437, 4.021, 9.157], [1.747, 10.009, 18.53], [9.276, 6.885, 11.992], [1.117, 7.121, 6.952], [8.058, 3.18, 11.55], [1.428, 1.684, 5.358], [7.371, 4.934, 5.11], [9.78, 4.975, 8.204], [2.014, 1.793, 11.338], [6.162, 5.963, 5.599], [6.855, 2.518, 5.962], [9.676, 9.382, 6.506], [8.59, 4.231, 7.379], [10.389, 1.69, 5.926], [5.333, 8.203, 9.115], [3.717, 4.89, 7.431], [0.492, 8.458, 6.26], [5.824, 8.573, 12.054], [8.989, 5.538, 9.506], [5.999, 2.483, 9.351], [8.71, 8.42, 11.901], [3.445, 9.844, 23.697], [1.847, 4.676, 19.599], [3.083, 3.087, 19.65], [4.367, 1.897, 17.568], [1.696, 3.444, 23.266], [1.697, 8.693, 23.264], [0.188, 6.072, 16.719], [6.948, 7.404, 23.633], [5.848, 3.927, 18.96], [3.445, 6.029, 22.166], [5.196, 8.692, 23.265], [2.964, 10.79, 16.028], [7.002, 6.989, 17.92], [1.647, 1.958, 17.498], [1.392, 7.597, 17.623], [-0.05, 0.779, 22.166], [10.355, 11.17, 20.047], [0.395, 3.252, 19.422], [-0.056, 4.594, 23.69], [5.195, 10.159, 21.877], [1.652, 1.394, 19.424], [4.969, 2.243, 19.425], [5.309, 5.773, 19.003], [5.232, 9.414, 19.758], [3.271, 9.154, 17.296], [6.964, 6.048, 20.167], [-0.053, 7.405, 23.633], [3.448, 2.154, 23.639], [1.697, 4.908, 21.875], [1.31, 8.199, 19.506], [3.122, 5.052, 16.03], [8.699, 10.163, 21.873], [1.699, 2.182, 21.685], [8.7, 7.434, 21.679], [8.696, 3.442, 23.259], [-0.053, 9.846, 23.691], [9.452, 3.473, 18.106], [6.944, 4.593, 23.686], [5.193, 2.18, 21.679], [6.948, 2.153, 23.63], [8.525, 7.076, 19.502], [8.479, 10.434, 19.146], [5.196, 7.431, 21.681], [3.658, 11.11, 20.066], [5.195, 3.443, 23.26], [8.696, 4.911, 21.872], [8.702, 2.183, 21.677], [-0.054, 6.028, 22.164], [1.699, 7.43, 21.681], [6.947, 0.776, 22.164], [8.651, 1.67, 18.08], [3.446, 4.596, 23.692], [7.182, 8.822, 19.776], [6.946, 6.028, 22.164], [3.446, 0.778, 22.17], [0.324, 6.284, 20.022], [1.479, 5.877, 15.218], [9.161, 5.474, 18.326], [4.444, 5.837, 17.265], [1.793, 4.988, 17.662], [1.699, 10.157, 21.873], [8.698, 8.695, 23.261], [6.554, 0.779, 19.884], [3.446, 7.403, 23.636], [-0.053, 2.154, 23.636], [5.194, 4.909, 21.87], [9.806, 8.701, 19.295], [6.947, 9.844, 23.69], [3.512, 5.779, 20.032], [9.168, 7.279, 16.083], [6.55, 7.786, 15.275], [4.554, 5.6, 14.609], [3.518, 8.339, 19.326], [10.443, 10.457, 16.093], [8.098, 9.59, 17.258], [0.64, 3.559, 13.841], [9.977, 4.086, 16.328], [4.879, 7.778, 13.084], [4.995, 2.042, 13.584], [6.917, 3.756, 12.454], [5.078, 9.659, 17.82], [7.456, 4.93, 14.894], [4.193, 5.25, 11.675], [3.618, 8.068, 15.613], [2.125, 8.849, 13.116], [7.643, 8.013, 16.653], [4.934, 7.297, 14.803]]}, "run_times": ["melt and quench of 2 cells with the learned potential PET-MAD, 64 runs (159 atoms): 2,054 to 6,371 s each on 4 vCPUs (AMD EPYC, Intel Xeon).", "r²SCAN relaxation, 125 runs (159 atoms): 105 to 773 s each on 16 vCPUs (AMD EPYC, Intel Xeon).", "HSE06 single point, 4 runs (159 atoms): 440 to 1,208 s each on 16 vCPUs (AMD EPYC, Intel Xeon)."]}